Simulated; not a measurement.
{"formula": "YZr2Ru3", "space_group": "P4/mmm", "property": "Bader charges", "method": {"name": "r²SCAN, with Bader's analysis of the density", "program": "our DFT code", "known_error": "In our tests on over 100 crystals, our DFT code's and VASP's mean charges of an element differed by 0.01 e in the median, and by about 0.3 e at most, in perchlorates, where our DFT code's match a calculation with all the electrons."}, "notes": ["Sites are numbered by element in the order of the structure's list, and are given only where an element's atoms differ by 0.05 e or more.", "A Bader charge is not an oxidation state: in a salt it's usually smaller, and in an alloy it also counts how the atoms share the space.", "Our own script averages the atoms' charges, and gives any maximum of the density on a bond between two like atoms of a non-metal or metalloid to those atoms.", "Electrons between the atoms, as in an electride, count as an atom's unless the density has a maximum there."], "structure": {"cell": {"a": 3.291, "c": 10.005}, "sites": [["Y", "1a", 0, 0, 0], ["Zr", "2g", 0, 0, 0.3356], ["Ru", "1d", 0.5, 0.5, 0.5], ["Ru", "2h", 0.5, 0.5, 0.184]], "relaxed_in": "r²SCAN", "starting_structure": "a calculated one from the Open Quantum Materials Database"}, "values": {"mean_charges_e": {"Y": 1.52, "Zr": 1.56, "Ru": -1.55}, "charges_of_unlike_sites_e": {"Ru1": -1.46, "Ru2": -1.59}, "mean_basin_volumes_Å3": {"Y": 14.2, "Zr": 13.1, "Ru": 22.7}}, "ground_state": {"method": "r²SCAN", "program": "our DFT code", "energy_above_hull_meV_per_atom": 0, "magnetic_order": "none"}, "run_times": {"this_property": ["Our DFT code, r²SCAN single point with Bader charges (6 atoms, 864 k-points): 21 s on 4 vCPUs (AMD EPYC)."]}}